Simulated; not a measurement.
{"title": "Y dissolved in Au", "series": ["Guests in Au, on the host's site", "Y in elemental metals, on the host's site"], "method": "Plane-wave PAW DFT in our DFT code, in a neutral periodic cell of the ideal crystal, of fixed size, at 0 K, with no zero-point energy or spin–orbit coupling. The learned potential PET-MAD-S 1.6 proposed starting structures, and gives none of the values. r²SCAN relaxed them with quicker settings: a 2×2×2 k-mesh, a smearing of 0.2 eV, coarser grids, larger cores for a host's late metals, and plane waves that fade out around 390 eV. r²SCAN's energies are single points at those structures, on a 6×6×6 mesh (interpolated from a coarser one) with that cutoff at 450 eV and a search for lower electronic and magnetic states, and are extrapolated from a smearing of 0.1 eV to none. PBEsol, RPBE and optB86b-vdW gave single points on the coarse mesh, with spin only where r²SCAN has moments and with those structures stretched to each one's own lattice, and take r²SCAN's correction for the mesh.", "definitions": "A solution energy is that of putting one guest atom in the crystal, and is positive where that costs energy. The guest comes from hexagonal close-packed Y. A removed host atom joins the host. A relaxation volume is by how much the defect would swell a free crystal, from the cell's pressure. The strain energy is roughly what that swelling would take off the solution energy, and hasn't been taken off. A route's highest saddle includes the making of any vacancy, and so is its activation energy in equilibrium, along its easiest direction. Routes and sites that aren't listed aren't compared, and may be lower.", "known_errors": "These solution energies haven't been checked against measurements. In metals, solutes' activation energies by vacancies were on average 6% off the measured ones, and their differences 74%. That misses our mark for the differences. In tests, a final mesh 1.6 times as dense moved 9 solution energies by 0.03 eV on average (0.9% of their size, and 0.06 eV at most). Cells of twice the size moved 15 solution energies by 0.05 eV on average (1.4% of their size, and 0.19 eV at most). VASP in our DFT code's place moved 9 solution energies by 0.01 eV on average (0.3% of their size, and 0.03 eV at most).", "host": {"name": "Au", "structure": "face-centred cubic", "space_group": "Fm-3m (225)", "r²SCAN lattice constants, Å": [4.125, 4.125, 4.125], "r²SCAN bulk modulus, GPa": 154, "supercell": "108 sites, at least 12.37 Å from their images"}, "sites": {"on the Au site": {"solution energy, eV": {"r²SCAN": -2.61, "PBEsol": -2.65, "RPBE": -2.43, "optB86b-vdW": -2.68}, "agreement": "r²SCAN, PBEsol, RPBE and optB86b-vdW put it from -2.68 to -2.43 eV, a spread of 10% of r²SCAN's value.", "in r²SCAN": {"guest's nearest atoms' distances, Å": {"Au": [2.96, 2.96, 2.96, 2.96, 2.96, 2.96, 2.96, 2.96, 2.96, 2.96, 2.96, 2.96]}, "guest's Bader charge, e": 1.84, "guest's Bader volume, Å³": 13.0, "guest's moment, μB": 0.0, "relaxation volume, Å³": 8.6, "those distances in the perfect crystal, Å": {"Au": [2.92, 2.92, 2.92, 2.92, 2.92, 2.92, 2.92, 2.92, 2.92, 2.92, 2.92, 2.92]}, "guest's distance from the site, Å": 0.0, "largest move of a host atom, Å": 0.04, "strain energy of the fixed cell, eV": 0.02, "atoms around the guest (x y z from it, Å)": "Au -2.09 -2.09 0.00; Au -2.09 0.00 2.09; Au 0.00 -2.09 2.09; Au -2.09 2.09 0.00; Au 0.00 2.09 2.09; Au -2.09 0.00 -2.09; Au 2.09 -2.09 0.00; Au 2.09 0.00 2.09; Au 0.00 -2.09 -2.09; Au 0.00 2.09 -2.09; Au 2.09 0.00 -2.09; Au 2.09 2.09 0.00"}}}, "compared": {"each route's highest saddle over the guest on its lowest site, eV": {"by vacancies": {"r²SCAN": 0.95, "PBEsol": 1.24, "RPBE": 0.84, "optB86b-vdW": 1.22}}}, "run_times": ["r²SCAN relaxation of the perfect supercell, in our DFT code (108 atoms): 112 s on 16 vCPUs (AMD EPYC).", "r²SCAN single points at the full cutoff, on the fine mesh with a search for lower electronic states, and on the coarse mesh, in our DFT code, 2 runs (108 atoms): 39 to 47 s each on one H100.", "single points in PBEsol, RPBE, optB86b-vdW, in our DFT code, 2 runs (108 atoms): 11 to 16 s each on one H100.", "relaxations of a reference crystal or molecule in each functional, in our DFT code, 4 runs (1 to 2 atoms): 7 to 14 s each on 8 vCPUs (AMD EPYC, Intel Xeon).", "a search for single sites' forms with the learned potential PET-MAD-S 1.6, which only proposes structures (108 atoms): 71 s on 4 vCPUs (AMD EPYC).", "r²SCAN relaxations of one site, in our DFT code (108 atoms): 363 s on 8 vCPUs (AMD EPYC 9755)."]}